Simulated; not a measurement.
{"material": "amorphous SiO₂/largely crystalline HfO₂ with an oxide layer of 75% Mo and 25% La", "family": "dipole layers between amorphous silica and largely crystalline hafnia", "design": {"dopant": "Mo", "codopant": "La", "share": 25}, "added_cations_1e14_per_cm2": {"La": 1.81, "Mo": 5.44}, "method": "Learned potentials made this structure. NEP89 quenched the two films, and PET-MAD relaxed them, and then, with every mass set to 25 u, melted the middle of the stack at 5000 K, held it at 3200 K for 4.5 ps, cooled it to 1400 K in 9 ps and then to 100 K, and relaxed it. r²SCAN at 500 eV (PAW, Γ point, dipole correction) then relaxed it for up to 12 steps, towards 0.12 eV/Å. Atoms tagged 0 stayed where the potentials put them, and those tagged 2 moved as one body. The undoped stacks' and crystalline oxides' values were calculated beforehand in the DFT code, with the same PAW files. A threshold shift is the vacuum step of a blank, which is the same stack with a layer of HfO₂, less this stack's.", "check_against_measurements": "This method missed its check: for six elements, differences between mean shifts were 0.32 V off, where 0.25 was allowed and predicting no change gives 0.44. That supports a large change's direction, and not its size. The other quantities are unchecked. No measured shift was compared for Mo.", "limits": "There is no silicon channel, gate metal or fixed charge, and the layer was put at the interface by hand. The potentials have no explicit long-range electrostatics. PET-MAD's energies favour large dipoles more than r²SCAN's do, so it probably exaggerates differences between layers. The slab's free faces can set its gap. The melt's height is fixed by an assumed volume for each oxide, which the added thickness mostly repeats.", "note": "This is one small glass. Its step scatters from glass to glass by 0.6 to 1.2 V, depending on the layer, so only the mean of many is a prediction. A state's shares are as the DFT code divides it among the atoms, and another division would give other shares.", "zero_of_the_shifts": "The blank only adds HfO₂ to HfO₂, which should shift nothing, yet its vacuum step lies 0.26 ± 0.05 V from that of the stack with no layer, for an unknown cause. So the zero of these shifts is unsure by about that much, and those from the blank were mostly more negative than the measured ones.", "threshold_shift_of_all_cells_V": {"mean": -0.326, "standard_error": 0.084, "cells": 125, "mean_from_the_stack_with_no_layer": -0.053}, "r2SCAN": {"vacuum_step_hafnia_less_silica_eV": -1.523, "slab_gap_eV": 2.309, "highest_filled_state_shares": {"O": 0.95, "Si": 0.03, "Hf": 0.0, "La": 0.01, "Mo": 0.0}, "lowest_empty_state_shares": {"O": 0.35, "Si": 0.0, "Hf": 0.05, "La": 0.0, "Mo": 0.6}, "threshold_shift_V": -0.062, "largest_force_left_eV_per_angstrom": 0.116, "dopants": {"La": {"effective_coordination_number": 5.83, "oxygen_bond_angstrom": 2.425, "share_of_its_oxygens_on_Si": 0.42, "share_of_its_oxygens_on_Hf": 0.17}, "Mo": {"effective_coordination_number": 4.16, "oxygen_bond_angstrom": 1.803, "share_of_its_oxygens_on_Si": 0.11, "share_of_its_oxygens_on_Hf": 0.52}}, "Si_O_Si_bridges": 46, "oxygens_on_one_Si": 5, "O_O_bonds": 0}, "structure_from_the_learned_potentials": {"cell_angstrom": [10.5, 10.5, 31.0], "elements": "O O Si O O O O Si O O O Si O O O Si O Si Si O O O O O O O Si O Si Si O O O Si O O Si O Si O Si O O O O Si O O Si O Si O O O O Si O O Si O O Si Si O O Si Si O Si Si O O O Hf O Hf O Hf Hf Hf Hf Hf O O O O O Hf O O O O O O O Hf O Hf O Hf O Hf O O Hf O Hf O Hf O O O Hf O O O O Hf O O O O O Hf O Hf Hf O O O Hf O Hf O O O O Hf O Hf O O O O O O O La O Mo O O O O O Mo O La O O O O Mo Mo O O O O O O Mo O Mo", "tags": "01110110011110011111010011011001010100000110011000001100011110110000110111122212122222121112121122212221112212111122212212121121121111112222212111111111111111111111111111111", "positions_angstrom": [[8.967, 6.445, 8.54], [10.33, 10.457, 13.518], [1.018, 3.561, 12.188], [4.867, 6.742, 10.18], [9.405, 0.626, 8.426], [1.838, 7.428, 11.78], [9.062, 4.924, 10.573], [9.169, 3.607, 6.671], [5.308, 5.463, 5.712], [1.787, 4.855, 12.821], [7.766, 8.982, 12.767], [7.643, 7.453, 12.205], [3.686, 6.459, 13.331], [7.286, 8.563, 8.304], [1.901, 3.538, 7.953], [0.833, 0.466, 12.393], [8.305, 0.188, 10.734], [2.023, 4.336, 9.341], [9.62, 10.393, 9.862], [2.798, 9.436, 10.03], [4.008, 9.13, 7.793], [3.609, 4.666, 9.453], [6.119, 5.39, 8.145], [0.86, 5.498, 9.214], [4.229, 8.331, 11.984], [7.58, 0.997, 13.239], [3.455, 10.267, 8.788], [7.396, 4.131, 12.469], [2.743, 8.807, 11.524], [6.698, 5.622, 6.593], [3.082, 10.198, 5.631], [0.349, 0.354, 10.812], [2.336, 0.606, 7.965], [7.419, 10.475, 12.051], [7.866, 4.524, 6.246], [1.244, 2.035, 12.678], [9.377, 0.523, 6.799], [7.292, 7.122, 6.238], [1.704, 3.716, 6.35], [3.676, 7.601, 5.497], [1.979, 0.696, 6.37], [2.16, 9.979, 12.504], [8.728, 6.361, 12.743], [3.804, 6.419, 7.677], [4.608, 0.813, 9.311], [2.05, 6.438, 13.1], [5.862, 2.638, 10.909], [8.884, 2.026, 6.347], [8.414, 7.812, 9.214], [9.402, 3.874, 8.256], [4.685, 5.792, 8.868], [0.396, 0.261, 6.222], [1.481, 3.502, 10.625], [1.183, 7.035, 14.349], [2.661, 4.949, 5.788], [9.754, 5.168, 9.161], [0.123, 4.007, 5.989], [9.993, 3.887, 12.655], [5.888, 3.703, 12.161], [4.951, 4.945, 11.85], [7.678, 7.477, 10.608], [7.172, 8.71, 6.67], [8.798, 4.822, 12.148], [5.913, 0.004, 11.44], [8.358, 9.813, 6.301], [4.127, 9.036, 6.176], [3.829, 6.07, 6.094], [2.122, 2.226, 5.794], [4.753, 6.624, 11.861], [5.078, 1.223, 10.798], [5.762, 9.239, 6.004], [9.674, 8.795, 9.523], [9.273, 4.465, 19.927], [7.561, 3.177, 20.166], [3.94, 9.748, 21.826], [3.976, 9.404, 23.968], [0.475, 5.523, 25.448], [2.223, 1.568, 25.071], [3.954, 8.417, 20.085], [7.472, 4.16, 23.978], [5.731, 5.909, 21.417], [2.225, 6.82, 25.076], [9.214, 5.57, 23.496], [7.476, 7.968, 25.503], [9.212, 0.32, 23.485], [0.474, 7.966, 25.498], [5.324, 0.928, 17.35], [0.474, 4.157, 23.973], [5.766, 7.356, 19.911], [9.361, 7.349, 19.924], [7.531, 6.902, 21.617], [5.727, 8.29, 23.687], [3.822, 3.078, 18.354], [2.223, 5.569, 23.492], [0.566, 6.91, 21.733], [0.644, 8.291, 20.269], [7.472, 2.715, 25.5], [7.474, 9.406, 23.968], [9.221, 3.044, 23.684], [9.282, 5.847, 21.412], [9.223, 8.29, 23.684], [0.473, 9.405, 23.969], [7.468, 0.273, 25.442], [0.482, 4.428, 21.844], [7.551, 8.28, 19.985], [0.472, 9.637, 21.847], [9.22, 1.57, 25.07], [5.722, 3.044, 23.686], [2.125, 0.546, 21.28], [5.725, 5.572, 23.494], [7.516, 1.66, 21.582], [8.923, 1.22, 17.116], [0.444, 3.19, 20.164], [5.353, 9.966, 19.792], [3.976, 0.27, 25.441], [2.226, 3.041, 23.681], [0.474, 2.713, 25.493], [9.245, 0.54, 21.35], [5.721, 0.321, 23.482], [3.974, 7.965, 25.498], [7.436, 4.396, 21.802], [2.224, 8.29, 23.684], [5.778, 2.152, 19.939], [5.726, 6.819, 25.081], [9.095, 5.172, 16.577], [0.038, 0.723, 18.203], [5.722, 1.566, 25.071], [0.087, 2.98, 17.773], [0.447, 1.745, 21.685], [0.466, 0.273, 25.441], [5.648, 0.635, 21.336], [1.461, 1.512, 19.425], [2.308, 5.738, 21.394], [2.261, 7.088, 19.819], [9.399, 8.009, 15.671], [3.759, 1.798, 21.149], [7.471, 5.523, 25.458], [9.223, 6.821, 25.08], [3.971, 2.713, 25.5], [3.974, 4.157, 23.975], [2.221, 0.318, 23.488], [9.233, 1.908, 19.768], [3.974, 5.523, 25.45], [2.308, 4.143, 20.053], [8.646, 2.869, 15.274], [6.554, 9.337, 16.017], [0.518, 9.931, 16.653], [4.97, 8.178, 14.659], [3.791, 1.444, 11.827], [4.156, 1.51, 13.663], [4.882, 0.032, 14.207], [5.632, 4.576, 19.818], [7.562, 9.638, 21.578], [4.47, 8.674, 17.867], [4.057, 4.462, 21.819], [5.844, 9.852, 17.664], [7.528, 3.373, 17.992], [8.642, 0.113, 14.994], [3.983, 6.997, 21.633], [2.94, 1.883, 14.754], [2.758, 8.733, 15.535], [2.231, 9.604, 19.859], [4.209, 3.332, 19.951], [8.266, 6.759, 16.369], [6.842, 6.596, 15.375], [7.687, 7.204, 17.938], [9.899, 9.926, 19.594], [7.458, 9.752, 18.536], [5.329, 2.926, 13.532], [6.16, 6.997, 12.685], [1.099, 8.289, 15.875], [1.168, 7.3, 17.231], [8.938, 3.174, 16.943]]}, "structure_after_r2SCAN": {"cell_angstrom": [10.5, 10.5, 31.0], "elements": "O O Si O O O O Si O O O Si O O O Si O Si Si O O O O O O O Si O Si Si O O O Si O O Si O Si O Si O O O O Si O O Si O Si O O O O Si O O Si O O Si Si O O Si Si O Si Si O O O Hf O Hf O Hf Hf Hf Hf Hf O O O O O Hf O O O O O O O Hf O Hf O Hf O Hf O O Hf O Hf O Hf O O O Hf O O O O Hf O O O O O Hf O Hf Hf O O O Hf O Hf O O O O Hf O Hf O O O O O O O La O Mo O O O O O Mo O La O O O O Mo Mo O O O O O O Mo O Mo", "tags": "01110110011110011111010011011001010100000110011000001100011110110000110111122212122222121112121122212221112212111122212212121121121111112222212111111111111111111111111111111", "positions_angstrom": [[8.967, 6.445, 8.54], [10.364, 10.375, 13.196], [1.15, 3.512, 12.167], [4.901, 6.74, 10.171], [9.405, 0.626, 8.426], [2.016, 7.329, 11.801], [9.074, 4.889, 10.567], [9.169, 3.607, 6.671], [5.308, 5.463, 5.712], [1.989, 4.745, 12.828], [7.888, 8.948, 12.726], [7.774, 7.422, 12.185], [3.903, 6.354, 13.303], [7.286, 8.563, 8.304], [1.901, 3.538, 7.953], [0.98, 0.423, 12.221], [8.494, 0.263, 10.807], [2.031, 4.346, 9.327], [9.71, 10.394, 9.836], [2.89, 9.372, 10.033], [4.008, 9.13, 7.793], [3.61, 4.68, 9.457], [6.119, 5.39, 8.145], [0.86, 5.498, 9.214], [4.373, 8.29, 12.012], [7.567, 0.948, 13.254], [3.455, 10.267, 8.788], [7.537, 4.062, 12.517], [2.89, 8.732, 11.526], [6.698, 5.622, 6.593], [3.082, 10.198, 5.631], [0.55, 0.347, 10.629], [2.336, 0.606, 7.965], [7.525, 10.445, 12.04], [7.866, 4.524, 6.246], [1.368, 1.973, 12.613], [9.377, 0.523, 6.799], [7.292, 7.122, 6.238], [1.704, 3.716, 6.35], [3.676, 7.601, 5.497], [1.979, 0.696, 6.37], [2.264, 9.913, 12.462], [8.874, 6.342, 12.717], [3.804, 6.419, 7.677], [4.608, 0.813, 9.311], [2.278, 6.321, 13.094], [5.983, 2.559, 10.923], [8.884, 2.026, 6.347], [8.414, 7.812, 9.214], [9.402, 3.874, 8.256], [4.685, 5.792, 8.868], [0.396, 0.261, 6.222], [1.535, 3.477, 10.596], [1.468, 6.885, 14.402], [2.661, 4.949, 5.788], [9.754, 5.168, 9.161], [0.123, 4.007, 5.989], [10.147, 3.906, 12.624], [6.031, 3.645, 12.158], [5.151, 4.903, 11.76], [7.703, 7.439, 10.597], [7.172, 8.71, 6.67], [8.909, 4.788, 12.146], [6.066, -0.088, 11.316], [8.358, 9.813, 6.301], [4.127, 9.036, 6.176], [3.829, 6.07, 6.094], [2.122, 2.226, 5.794], [4.9, 6.579, 11.844], [5.189, 1.152, 10.78], [5.762, 9.239, 6.004], [9.679, 8.789, 9.526], [10.156, 4.395, 19.547], [8.423, 3.097, 19.783], [4.822, 9.664, 21.419], [4.863, 9.309, 23.556], [1.361, 5.428, 25.036], [3.11, 1.473, 24.66], [4.8, 8.316, 19.73], [8.358, 4.065, 23.566], [6.584, 5.809, 21.018], [3.111, 6.725, 24.664], [10.101, 5.475, 23.084], [8.363, 7.873, 25.091], [10.099, 0.225, 23.073], [1.361, 7.871, 25.087], [6.285, 0.909, 16.982], [1.36, 4.062, 23.562], [6.581, 7.26, 19.531], [10.17, 7.299, 19.574], [8.368, 6.814, 21.23], [6.614, 8.195, 23.275], [4.719, 2.974, 17.94], [3.11, 5.474, 23.081], [1.458, 6.829, 21.235], [1.511, 8.176, 19.712], [8.358, 2.62, 25.089], [8.36, 9.311, 23.556], [10.107, 2.949, 23.272], [10.149, 5.789, 21.01], [10.11, 8.195, 23.272], [1.36, 9.31, 23.558], [8.355, 0.178, 25.03], [1.373, 4.354, 21.444], [8.37, 8.189, 19.613], [1.344, 9.536, 21.406], [10.106, 1.474, 24.658], [6.609, 2.948, 23.275], [2.972, 0.44, 20.864], [6.612, 5.477, 23.083], [8.407, 1.572, 21.197], [9.574, 1.25, 16.892], [1.318, 3.12, 19.784], [6.276, 9.848, 19.412], [4.862, 0.175, 25.029], [3.112, 2.946, 23.27], [1.361, 2.618, 25.082], [10.139, 0.438, 20.957], [6.608, 0.226, 23.071], [4.861, 7.87, 25.087], [8.293, 4.316, 21.395], [3.111, 8.195, 23.272], [6.657, 2.065, 19.574], [6.612, 6.724, 24.669], [9.806, 5.126, 16.085], [0.76, 0.755, 17.826], [6.609, 1.471, 24.659], [0.87, 2.945, 17.336], [1.324, 1.669, 21.297], [1.353, 0.178, 25.029], [6.544, 0.553, 20.952], [2.282, 1.436, 19.016], [3.179, 5.657, 20.985], [3.193, 6.973, 19.386], [9.835, 8.021, 15.462], [4.62, 1.697, 20.717], [8.358, 5.428, 25.046], [10.11, 6.726, 24.668], [4.858, 2.618, 25.089], [4.861, 4.062, 23.563], [3.108, 0.223, 23.076], [10.106, 1.845, 19.4], [4.861, 5.428, 25.038], [3.198, 4.046, 19.645], [9.329, 2.754, 14.937], [7.126, 9.163, 15.693], [1.016, 9.993, 16.168], [5.34, 8.039, 14.689], [3.962, 1.321, 11.889], [4.358, 1.423, 13.706], [5.04, -0.072, 14.273], [6.457, 4.49, 19.406], [8.422, 9.562, 21.187], [5.168, 8.667, 17.49], [4.932, 4.351, 21.414], [6.617, 9.791, 17.357], [8.327, 3.427, 17.66], [8.96, 0.154, 14.855], [4.836, 6.901, 21.282], [3.076, 1.786, 14.725], [3.146, 8.505, 15.491], [3.104, 9.512, 19.449], [5.06, 3.238, 19.549], [8.819, 6.64, 16.068], [7.301, 6.453, 15.235], [8.412, 6.934, 17.717], [10.74, 9.872, 19.178], [8.303, 9.562, 18.046], [5.431, 2.919, 13.535], [6.312, 6.928, 12.679], [1.457, 8.247, 15.801], [1.413, 7.591, 17.398], [9.696, 3.175, 16.566]]}, "run_times": ["melt and quench of 2 cells with the learned potential PET-MAD, 64 runs (173 atoms): 2,351 to 5,609 s each on 4 vCPUs (AMD EPYC, Intel Xeon).", "r²SCAN relaxation, 127 runs (173 atoms): 161 to 933 s each on 16 vCPUs (AMD EPYC, Intel Xeon).", "HSE06 single point, 4 runs (173 atoms): 524 to 1,061 s each on 16 vCPUs (AMD EPYC, Intel Xeon)."]}